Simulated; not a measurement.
{"formula": "Dy2O2(CN2)", "space_group": "P-3m1", "property": "Seebeck coefficient against doping and temperature", "of": {"carriers": "holes"}, "method": {"name": "Boltzmann equation at a constant relaxation time, on r²SCAN's bands with spin–orbit coupling", "program": "VASP 6.6.1 and BoltzTraP2 26.3.1", "known_error": "In our only tests with gaps over 1 eV in r²SCAN, on three oxides and TiCoSb, whose gaps reach 2.2 eV, it fell short of all 14 measured coefficients, typically by a third. Our checks add no k-points between the lines that a note describes, so a value can occasionally be off by several times what they show, above all where many bands cross near an edge, as in a supercell."}, "notes": ["The bands are VASP's, with its own PAW files, since our DFT code can't give spin–orbit coupling with the PAW files that we made to hold 4f in the core. So their gap without the coupling can differ from the ground state's.", "Each mass is that of one parabolic band with as many holes and the same conductivity or Seebeck coefficient.", "The values without an axis are for grains of all orientations side by side.", "While one sign of carrier conducts, the coefficient depends on how the relaxation time changes with energy, and not on its length. The second set of values has scattering in proportion to the density of states, which in doped crystals missed measurements by more, nearly always falling short, and sometimes had the wrong sign.", "Doping only moves the Fermi level in the static crystal's bands, which is crude at 10²¹ per cm³. Phonon drag and polarons are left out, and whether the crystal can be so doped or so heated isn't calculated.", "The remaining notes are on the crystal's structure and ground state.", "Dy is calculated as trivalent, with its 4f electrons held in the core, so their moment and levels are left out. Its PAW file is pslibrary's, regenerated with an added f projector that was set by agreement with VASP.", "The gap in r²SCAN is usually too narrow, but the 4f levels that are left out, above all Pr's and Tb's, can really lie inside a wide gap, and make the real one narrower still."], "caution": "Some of these results are doubtful; see the notes after them.", "structure": {"cell": {"a": 3.705, "c": 8.156}, "sites": [["Dy", "2d", "1/3", "2/3", 0.3229], ["C", "1a", 0, 0, 0], ["O", "2d", "1/3", "2/3", 0.6026], ["N", "2c", 0, 0, 0.1504]], "relaxed_in": "r²SCAN", "starting_structure": "a calculated one from the Materials Project"}, "values": {"net_doping_per_cm3": [1e+18, 1e+19, 1e+20, 1e+21], "seebeck_coefficient_microvolt_per_K": {"300 K": [723, 525, 328, 141], "600 K": [800, 601, 403, 208], "900 K": [840, 642, 444, 247]}, "seebeck_coefficient_with_scattering_by_density_of_states_microvolt_per_K": {"300 K": [686, 488, 291, 111], "600 K": [762, 563, 366, 174], "900 K": [801, 603, 405, 209]}, "seebeck_coefficient_by_axis_microvolt_per_K": {"a": {"300 K": [720, 522, 324, 136], "600 K": [787, 589, 391, 194], "900 K": [820, 622, 424, 225]}, "c": {"300 K": [732, 533, 336, 155], "600 K": [827, 629, 431, 238], "900 K": [876, 678, 479, 282]}}, "conductivity_over_relaxation_time_1e18_per_ohm_m_s": {"300 K": [0.0077, 0.077, 0.79, 8.8], "600 K": [0.0087, 0.087, 0.87, 9.0], "900 K": [0.0087, 0.087, 0.87, 8.7]}, "conductivity_over_relaxation_time_by_axis_1e18_per_ohm_m_s": {"a": {"300 K": [0.0085, 0.085, 0.87, 9.5], "600 K": [0.009, 0.09, 0.91, 9.1], "900 K": [0.0084, 0.084, 0.84, 8.2]}, "c": {"300 K": [0.0062, 0.062, 0.63, 7.3], "600 K": [0.008, 0.08, 0.81, 8.8], "900 K": [0.0093, 0.093, 0.94, 9.8]}}, "fermi_level_below_the_valence_band_top_eV": {"300 K": [-0.15, -0.09, -0.03, 0.06], "600 K": [-0.35, -0.23, -0.11, 0.03], "900 K": [-0.57, -0.39, -0.21, -0.01]}, "conductivity_mass_in_electron_masses": {"300 K": [3.6, 3.6, 3.6, 3.2], "600 K": [3.2, 3.2, 3.2, 3.1], "900 K": [3.2, 3.2, 3.2, 3.2]}, "seebeck_mass_in_electron_masses": {"300 K": [5.9, 5.9, 5.9, 5.6], "600 K": [5.4, 5.3, 5.3, 5.1], "900 K": [4.9, 4.9, 4.9, 4.7]}, "highest_power_factor_over_relaxation_time_1e10_W_per_m_K2_s": {"300 K": 17, "600 K": 39, "900 K": 53}, "doping_at_that_power_factor_per_cm3": {"300 K": 1e+21, "600 K": 1e+21, "900 K": 1e+21}, "seebeck_coefficient_at_that_power_factor_microvolt_per_K": {"300 K": 141, "600 K": 208, "900 K": 247}, "gap_of_these_bands_eV": 4.33}, "ground_state": {"method": "r²SCAN", "program": "our DFT code", "energy_above_hull_meV_per_atom": 0, "magnetic_order_without_4f_moments": "none"}, "notes_on_the_results": {"notes": ["The bands have a gap of 4.33 eV, against a gap of 4.36 eV without spin–orbit coupling. The 4f electrons of Dy are held in the core. That leaves out their moments, which would scatter the carriers, and their levels, which may lie in the gap and trap them.", "Within 0.3 eV of their top, the valence bands have maxima at Γ (one valley) and at Γ (one valley, 0.07 eV lower).", "The sums count the calculated bands' states within 1.2 eV of the band edges, with BoltzTraP2's limit on the Fermi function's argument (fd._FD_XMAX) set to 60. For the second set, our script finds the mean squared velocity at each energy in bins of 0.005 meV, on up to eight randomly shifted k-meshes.", "BoltzTraP2 interpolated the bands from 477 k-points that symmetry leaves distinct, and misses further points near the edges by about 1 meV. The crystal's lattice planes lie up to 8.2 Å apart, so each k-point near a band edge was put on a line of 20 across the zone, at right angles to those planes. As a check, the sums were repeated with lines of half as many, and with a Fourier series that is smoother from one line to the next, each time with other random shifts. That changes the given tables of Seebeck coefficients and conductivities by 1% or less, with a coefficient's size taken as at least 86 μV/K and at most 500.", "The highest power factor is sought among the dopings of 10¹⁷ to 10²¹ per cm³ that give the coefficient the carriers' own sign, and leave the Fermi level within 0.5 eV of the gap. At 300, 600 and 900 K it is still rising at one of those limits."]}, "run_times": {"this_property": ["VASP, r²SCAN single point, 2 runs (7 atoms): 21 s (75 k-points, light settings) and 57 s (243 k-points) on 4 vCPUs.", "VASP, r²SCAN single point with band energies (7 atoms, 108 k-points, bands at 103 k-points): 2.4 min on 4 vCPUs (AMD EPYC).", "VASP, r²SCAN+SOC single point with band energies, 4 runs (7 atoms, 108 k-points): from 3.7 min (bands at 58 k-points) to 8.8 min (bands at 172 k-points) on 16 vCPUs, summing to 27 min.", "BoltzTraP2, band interpolation and Boltzmann transport, 3 runs (7 atoms, 5 bands): from 35 s (242 irreducible k-points) to 54 s (477 irreducible k-points) on 4 vCPUs (AMD EPYC), summing to 2.3 min.", "BoltzTraP2, band interpolation and search for valleys (7 atoms, 5 bands, 138 irreducible k-points): 2 s on 4 vCPUs (AMD EPYC).", "Together these used 7.7 vCPU-hours."]}}